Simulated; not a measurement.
{"formula": "ScRuSi", "space_group": "P-62m", "property": "surface energy and work function", "of": {"face": "(1 0 -1 0)", "termination": "Sc, with Si at 0.40 Å beneath it as cut"}, "method": {"name": "r²SCAN on a slab", "program": "dft", "known_error": "In our r²SCAN tests, work functions were 0.2 eV too low on average and up to 0.7 (37 faces of 16 crystals), and five elements' mean surface energies within 21% of measurement; compounds' are untested."}, "notes": ["The surface stress is rough: in our test on one face of a metal, it went from 0.8 to 1.9 N/m with the mesh and the thickness.", "The cut breaks 17.3 Sc–Ru (2.93 Å), 17.3 Sc–Si (2.69 Å) and 8.6 Ru–Si (2.63 Å) bonds per nm², for the two new faces together.", "The slab is bare and stoichiometric. A learned potential (PET-OMat) chose its cut and starting positions, from which r²SCAN relaxed it. A reconstruction may have been missed, and no other thickness was tried."], "caution": "The crystal's structure or ground state is in some doubt; see the notes after the results.", "values": {"surface_energy_J_per_m2": 2.32, "work_function_eV": 3.94, "tensile_surface_stress_averaged_over_directions_N_per_m": 3.0, "outer_atoms_move_out_from_slab_middle_A": {"Sc": -0.1}}, "structure": {"cell": {"a": 6.894, "c": 3.357}, "sites": [["Sc", "3f", 0.4009, 0, 0], ["Ru", "3g", 0.7484, 0, 0.5], ["Si", "1a", 0, 0, 0], ["Si", "2d", "1/3", "2/3", 0.5]], "relaxed_in": "r²SCAN", "starting_structure": "a calculated one from the Materials Project", "slab": {"atoms": 27, "thickness_A": 17.9, "surface_cell": {"a": 3.36, "b": 6.89, "gamma": 90.0}}}, "ground_state": {"method": "r²SCAN", "program": "dft", "energy_above_hull_meV_per_atom": 0, "magnetic_order": "none"}, "notes_on_the_results": {"notes": ["The remaining notes are on the crystal's structure and ground state.", "Learned potentials relaxed some other structures of this formula and put them higher, and DFT didn't calculate them, so one may still be lower."]}, "run_times": {"this_property": ["The learned potential PET-OMat, first guess at the structure, which DFT may not use (9 atoms): 8 s on 4 vCPUs (Intel Xeon).", "The learned potential PET-OMat, screening and relaxations of candidate slabs, 3 runs (at most 112 atoms): from 50 s (1 face) to 4.6 min (9 faces) on 16 vCPUs (AMD EPYC), summing to 6.8 min.", "r²SCAN relaxation in a fixed cell, 3 runs (cell with vacuum): from 50 s (27 atoms, 44 k-points, 6 steps) to 77 s (45 atoms, 25 k-points, 5 steps) on 16 vCPUs (AMD EPYC), summing to 3.1 min.", "r²SCAN single point, 3 runs (cell with vacuum): from 26 s (27 atoms, 85 k-points) to 63 s (45 atoms, 64 k-points) on 16 vCPUs (AMD EPYC), summing to 2.5 min.", "r²SCAN single point, 3 runs (9 atoms): from 77 s (1,496 k-points) to 99 s (1,728 k-points) on 4 vCPUs (AMD EPYC), summing to 4.3 min.", "Together these used 3.6 vCPU-hours.", "These runs were for 3 cuts of its faces together."]}}